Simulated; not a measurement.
{"material": "perovskite SrHfO₃, as a (001) film at −3% biaxial strain", "wanted": "its permittivity, soft modes and gap, as a capacitor's dielectric", "series": ["perovskite SrMO₃, as a (001) film at −3% biaxial strain: M changes", "perovskite SrHfO₃, as a (001) film under biaxial strain: the strain changes", "perovskite AHfO₃, as a (001) film at −3% biaxial strain: A changes"], "method": "Plane-wave PAW DFT in VASP 6.6.1 (a patched build, r10), at 0 K and without spin, in a neutral periodic cell, Sr₄Hf₄O₁₂. It has a cutoff of 600 eV, mostly the GW potentials, a correction for Pulay stress, and 16 k-points, moved a quarter of a step off Γ. The learned potential PET-MAD searched for distortions from 34 shaken starts, in 2 orientations, and PBEsol relaxed its lowest minimum. Each functional relaxed the atoms and the lattice itself, and went on downhill wherever a vibration at Γ was unstable, alone or with a strain, whose stiffness was taken from the learned potential. So only distortions with this cell's period were tried. The film is a bulk cell with no surfaces, which can stretch and shear out of its plane. Its strain is counted from the stress-free cell's lattice in the same functional, made cubic at its own volume, and is positive in tension. Force constants are by central differences: along all 57 directions in PBEsol, and along the soft and polar ones (11 in r²SCAN+rVV10 and 11 in the LDA) in the others, with PBEsol's between the rest. Optical permittivities and Born charges are by perturbation theory, which VASP doesn't have for meta-GGAs. So each permittivity that is labelled r²SCAN+rVV10 has that functional's structure and forces, but PBEsol's optical part and Born charges on that structure. For fields of 1 MV/cm, the atoms are relaxed at fixed strain under the field's forces on their zero-field Born charges, with the symmetry that the field leaves. Gaps are on a finer mesh through Γ. A hybrid's is for the r²SCAN+rVV10 structure, as PBEsol's gap there plus the hybrid's change from it on a coarse mesh. The dielectric-dependent hybrid is PBE0 with its share of exact exchange set to 1 over PBEsol's mean optical permittivity there.", "definitions": "Permittivities are relative and at fixed strain, for one domain with classical ions at 0 K, and have no part from moving walls, hopping defects or carriers. a, b and c are the conventional axes of the ideal perovskite structure, as this cell deforms them. Where it shears them, values along a, b and c are along the three perpendicular directions that lie nearest to them. A mean is a third of the trace. A numerical range is for every force constant being 0.1 eV/Å² stiffer or softer, and a permittivity is given as over a value where a direction that carries a dipole is too flat to resolve. The permittivity between two fields is the change in electric displacement over the change in field, each applied to the relaxed cell. An axis's soft mode is the lowest transverse vibration that gives at least a tenth of the ions' permittivity along it, or else the one that gives most. Where several give about a tenth, a slight change in the forces can change which that is. Even with no strain, a film's plane can split equal vibrations, and so their share. A negative frequency is an imaginary one. A polar distortion is one that allows a polarisation which the ions on their ideal sites wouldn't, and may be only a dopant's off-centring. Shifts are from the nearest ideal sites, less the anions' mean shift. Their polarisation has no part from the electrons, and includes that of the atoms that move around a dopant or vacancy, which isn't ferroelectricity. Space groups hold within 0.012 Å, and coordinations are Hoppe's effective ones. A cell's framework is the bonds of the cations on Hf's sites, up to 1.3 times each one's mean length. The cell counts as its phase while it keeps most of the ideal framework's bonds, gains few others, and keeps roughly its shape, so it may be tilted, distorted, or rebuilt around a dopant.", "known_errors": ["Against measurements, where the first method is judged by marks that were set beforehand. In these checks alone, a cell with any polar distortion counts as having a 1/ε of 0, since none of the measured crystals is ferroelectric.", "1/ε of zirconates, hafnates, scandates and like perovskites at room temperature, in r²SCAN+rVV10, PBEsol and the LDA: 22 values are off by a mean 10%, 13% and 11%, or with signs −2.5%, −8% and −2.3% (mark 20%). That passes.", "1/ε between undoped oxides or their axes, in r²SCAN+rVV10, PBEsol and the LDA: 20 changes are off by 23%, 24% and 26% of their mean size (mark 50%); the sign is right in 20, 20 and 20 of 20 (mark 80%). That passes. Scored again afterwards, with each polar cell's own permittivity: 20 changes are off by 24%, 26% and 26% of their mean size; the sign is right in 20, 19 and 20 of 20.", "Anatase's soft mode under strain, with no measurement on strained rutile, in r²SCAN+rVV10, PBEsol and the LDA: 3 changes are off by 113%, 121% and 62% of their mean size (mark 50%); the sign is right in 3, 3 and 3 of 3 (mark 100%). That misses.", "The permittivity in a field has no check against measurements for such oxides.", "Undoped oxides' soft modes at room temperature, in r²SCAN+rVV10, PBEsol and the LDA: 11 values are off by a mean 17%, 27% and 15%, or with signs −14%, −27% and −9% (mark 15%). That misses.", "Lattice constants from rutile to RuO₂, IrO₂ and SnO₂, in r²SCAN+rVV10, PBEsol and the LDA: 6 changes are off by 10%, 17% and 16% of their mean size (mark 20%); the sign is right in 6, 6 and 6 of 6 (mark 100%). That passes.", "Undoped oxides' lattice constants at room temperature, in r²SCAN+rVV10, PBEsol and the LDA: 12 values are off by a mean 0.2%, 0.3% and 1.2%, or with signs −0.2%, −0.3% and −1.2% (mark 0.5%). That passes.", "Undoped oxides' optical permittivity, which for the first method is PBEsol's on its structure, in r²SCAN+rVV10, PBEsol and the LDA: 7 values are off by a mean 15%, 16% and 15%, or with signs 15%, 16% and 15% (mark 10%). That misses.", "Undoped oxides' gaps, mostly optical ones, in HSE06, the dielectric-dependent hybrid, r²SCAN+rVV10, PBEsol and the LDA: 18 values are off by a mean 8%, 6%, 29%, 42% and 40%, or with signs −2.6%, 3.0%, −29%, −42% and −40% (mark 10%); 11 changes are off by 38%, 20%, 38%, 48% and 43% of their mean size (mark 50%); the sign is right in 10, 11, 10, 9 and 10 of 11 (mark 80%). That passes.", "A ferroelectric cell's permittivity is that of one frozen domain. So a dopant or strain that makes it more polar can lower it here, and yet raise it at room temperature, by bringing the Curie point nearer. No such permittivity has a check against measurements.", "A finer k-mesh moved a soft mode's force constant by up to 0.1 eV/Å² in rutile, anatase and SrTiO₃, which is about 3% of a permittivity of 100, and 30% of one of 1,000. Equivalent axes can differ by as much. Four cases were repeated whole on finer meshes, which moved their gaps by under 1%.", "In the first 63 repeats in Quantum ESPRESSO, with other potentials, PBEsol's 1/ε differed by a median 3%. Soft crystals differed more: KTaO₃'s permittivity was about 330 here and 2,500 there, and BaO's 109 and 75.", "The learned potential slightly favours polar forms. Of the first 135 cells that were searched again from another seed, two ended lower, by 1 and 4 meV per formula unit. "], "doubts": ["Some of these results are doubtful; see the notes after them."], "static_permittivity_normal_to_the_film": {"r²SCAN+rVV10": 27.8, "PBEsol": 30.7, "LDA": 28.6}, "static_permittivity_along_a_b_c": {"r²SCAN+rVV10": [23.2, 23.2, 27.8], "PBEsol": [26.1, 26.1, 30.7], "LDA": [25.2, 25.2, 28.6]}, "mean_static_permittivity": {"r²SCAN+rVV10": 24.7, "PBEsol": 27.6, "LDA": 26.3}, "optical_permittivity_along_a_b_c": {"PBEsol on the r²SCAN+rVV10 structure": [4.43, 4.43, 4.56], "PBEsol": [4.43, 4.43, 4.57], "LDA": [4.46, 4.46, 4.6]}, "normal to the film": {"static_permittivity's_numerical_range": {"r²SCAN+rVV10": [27.4, 28.2], "PBEsol": [30.2, 31.2], "LDA": [28.2, 29.0]}, "permittivity_between_fields_of_±1_MV_per_cm": {"r²SCAN+rVV10": 27.6, "PBEsol": 30.8, "LDA": 28.6}, "polarisation_gained_in_each_field_uC_per_cm2": {"r²SCAN+rVV10": [2.36, 2.36], "PBEsol": [2.64, 2.64], "LDA": [2.45, 2.45]}, "energy_stored_in_each_field_J_per_cm3": {"r²SCAN+rVV10": [1.17, 1.17], "PBEsol": [1.32, 1.32], "LDA": [1.22, 1.22]}}, "soft_mode_along_a_b_c_per_cm": {"r²SCAN+rVV10": [135, 135, 214], "PBEsol": [125, 125, 201], "LDA": [130, 130, 212]}, "its_share_of_the_ions'_permittivity": {"r²SCAN+rVV10": [0.28, 0.28, 0.93], "PBEsol": [0.33, 0.33, 0.93], "LDA": [0.32, 0.32, 0.89]}, "the_cell's_lowest_and_highest_optical_vibration_per_cm": {"PBEsol": [23, 851]}, "gap_eV": {"r²SCAN+rVV10": 4.67, "PBEsol": 4.04, "LDA": 3.99, "HSE06": 5.77, "dielectric-dependent hybrid": 6.28}, "dielectric-dependent_hybrid's_share_of_exact_exchange": 0.224, "space_group": {"r²SCAN+rVV10": "I4/mcm", "PBEsol": "I4/mcm", "LDA": "I4/mcm"}, "a_b_c_A": {"r²SCAN+rVV10": [3.953, 3.953, 4.192], "PBEsol": [3.949, 3.949, 4.188], "LDA": [3.916, 3.916, 4.158]}, "angles_deg": {"r²SCAN+rVV10": [90.0, 90.0, 90.0], "PBEsol": [90.0, 90.0, 90.0], "LDA": [90.0, 90.0, 90.0]}, "volume_per_formula_unit_A3": {"r²SCAN+rVV10": 65.5, "PBEsol": 65.32, "LDA": 63.75}, "mean_polar_shift_of_Hf_along_a_b_c_A": {"r²SCAN+rVV10": [0.0, 0.0, 0.0], "PBEsol": [0.0, 0.0, 0.0], "LDA": [0.0, 0.0, 0.0]}, "mean_angle_at_the_anions_that_join_octahedra_deg": {"r²SCAN+rVV10": 160.9, "PBEsol": 160.4, "LDA": 159.7}, "as_a_film": {"normal_along_a_b_c": [0.0, 0.0, 1.0], "mean_stress_in_the_plane_GPa": {"r²SCAN+rVV10": -8.2, "PBEsol": -7.8, "LDA": -7.9}, "energy_over_the_stress-free_cell_meV_per_formula_unit": {"r²SCAN+rVV10": 111.3, "PBEsol": 115.5, "LDA": 117.4}}, "what_explains_them_in_r²SCAN+rVV10": {"by_element": {"Sr": {"mean_bond_A": 2.681, "shortest_bond_A": 2.562, "coordination": 8.6, "largest_shift_A": 0.0, "mean_PBEsol_born_charge_along_a_b_c_e": [2.4, 2.4, 2.77]}, "Hf": {"mean_bond_A": 2.056, "shortest_bond_A": 2.04, "coordination": 6.0, "largest_shift_A": 0.0, "mean_PBEsol_born_charge_along_a_b_c_e": [5.77, 5.77, 5.56]}, "O": {"largest_shift_A": 0.5, "mean_PBEsol_born_charge_along_a_b_c_e": [-2.72, -2.72, -2.78]}}, "framework's_bonds": {"ideal": 24, "lost": 0, "new": 0}, "valence_edge": {"over_the_mean_potential_at_the_oxygen_cores_eV": 121.61, "elements'_shares": {"O": 0.93, "Hf": 0.05}}, "conduction_edge": {"over_the_mean_potential_at_the_oxygen_cores_eV": 126.28, "elements'_shares": {"Hf": 0.8, "Sr": 0.12, "O": 0.08}}}, "changes": {"from": "perovskite SrHfO₃, as a (001) film at 0% biaxial strain", "1000 over the static permittivity normal to the film": {"r²SCAN+rVV10": -0.8, "PBEsol": -1.5, "LDA": -1.8, "methods_agree_on_the_sign": "yes"}, "1000 over the mean static permittivity": {"r²SCAN+rVV10": 4.2, "PBEsol": 3.0, "LDA": 2.5, "methods_agree_on_the_sign": "yes"}, "the permittivity between fields of ±1 MV/cm normal to the film": {"r²SCAN+rVV10": 0.3, "PBEsol": 1.5, "LDA": 1.3, "methods_agree_on_the_sign": "too close to tell"}, "the gap, in eV": {"r²SCAN+rVV10": -0.1, "PBEsol": -0.14, "LDA": -0.14, "HSE06": -0.08, "dielectric-dependent hybrid": -0.1, "methods_agree_on_the_sign": "yes"}}, "r²SCAN+rVV10_structure": {"cell_A": [[3.953, 0.0, 4.192], [-3.953, 0.0, 4.192], [0.0, -7.906, 0.0]], "fractional_positions": {"Sr": "0.0000 0.0000 0.5000; 0.0000 0.0000 0.0000; 0.5000 0.5000 0.5000; 0.5000 0.5000 0.0000", "Hf": "0.0000 0.5000 0.7500; 0.0000 0.5000 0.2500; 0.5000 0.0000 0.7500; 0.5000 0.0000 0.2500", "O": "0.0637 0.4363 0.5000; 0.9363 0.5637 0.0000; 0.2500 0.2500 0.8137; 0.4363 0.0637 0.5000; 0.2500 0.2500 0.1863; 0.5637 0.9363 0.0000; 0.2500 0.7500 0.7500; 0.2500 0.7500 0.2500; 0.7500 0.2500 0.7500; 0.7500 0.7500 0.6863; 0.7500 0.2500 0.2500; 0.7500 0.7500 0.3137"}}, "notes_on_the_results": {"doubts": ["In PBEsol and the LDA a vibration is so flat that the space group, and the directions of any tilts or polarisation, aren't settled."]}, "run_times": ["a search with the learned potential PET-MAD, 2 runs (20 atoms): 61 to 74 s each on 16 vCPUs (AMD EPYC).", "PBEsol relaxation in VASP, 4 runs (20 atoms): 121 to 195 s each on 16 vCPUs (AMD EPYC, Intel Xeon).", "PBEsol forces on displaced atoms in VASP, 3 runs (20 atoms): 451 to 1,125 s each on 16 vCPUs (AMD EPYC, Intel Xeon).", "r²SCAN+rVV10 relaxation in VASP, 2 runs (20 atoms): 586 to 967 s each on 16 vCPUs (AMD EPYC, Intel Xeon).", "PBEsol permittivity and Born charges by perturbation theory in VASP, 3 runs (20 atoms): 544 to 718 s each on 16 vCPUs (AMD EPYC, Intel Xeon).", "r²SCAN+rVV10 forces on displaced atoms in VASP, 4 runs (20 atoms): 425 to 811 s each on 16 vCPUs (AMD EPYC).", "r²SCAN+rVV10 relaxation under constant forces in VASP (20 atoms): 635 s on 16 vCPUs (AMD EPYC).", "r²SCAN+rVV10 levels on a fine mesh in VASP (20 atoms): 314 s on 16 vCPUs (AMD EPYC).", "PBEsol relaxation under constant forces in VASP (20 atoms): 160 s on 16 vCPUs (AMD EPYC).", "PBEsol levels on a fine mesh in VASP, 3 runs (20 atoms): 130 to 259 s each on 16 vCPUs (AMD EPYC, Intel Xeon).", "LDA relaxation in VASP, 2 runs (20 atoms): 226 to 301 s each on 16 vCPUs (AMD EPYC).", "LDA forces on displaced atoms in VASP, 4 runs (20 atoms): 120 to 584 s each on 16 vCPUs (AMD EPYC).", "LDA permittivity and Born charges by perturbation theory in VASP (20 atoms): 485 s on 16 vCPUs (AMD EPYC).", "LDA relaxation under constant forces in VASP (20 atoms): 94 s on 16 vCPUs (Intel Xeon).", "LDA levels on a fine mesh in VASP (20 atoms): 202 s on 16 vCPUs (AMD EPYC).", "HSE06 single point in VASP, 2 runs (20 atoms): 508 to 683 s each on 32 vCPUs (AMD EPYC).", "dielectric-dependent hybrid single point in VASP (20 atoms): 632 s on 32 vCPUs (AMD EPYC)."]}